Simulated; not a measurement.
{"formula": "Ca2FeNi3P4", "space_group": "P-4m2", "property": "magnetic moments under pressure", "method": {"name": "r²SCAN, from cells of slightly less and more volume with the shape and atoms relaxed, at 0 K", "program": "dft", "known_error": "In our tests of r²SCAN on three strongly magnetic metals, the net moment's fall with pressure was within 12% of the measured one in two of them, but three times too small in YFe₂, and in 29 crystals whose d ln m/d ln V was 1 or more, another meta-GGA found no magnetic order in half, and typically differed by a factor of two in the rest."}, "notes": ["The remaining notes are on the crystal's structure and ground state.", "r²SCAN puts the magnetic metals Cr, Fe and Co too low in energy beside many of their compounds, so one that has been made can seem unstable, most of all where that element is among its competing phases.", "r²SCAN can give a metal moments that are too large, or that the real one lacks, and can choose the wrong order."], "structure": {"cell": {"a": 3.95, "c": 9.335}, "sites": [["Ca", "2g", 0, 0.5, 0.2571], ["Fe", "1a", 0, 0, 0], ["Ni", "1b", 0.5, 0.5, 0], ["Ni", "2g", 0, 0.5, 0.6157], ["P", "1c", 0.5, 0.5, 0.5], ["P", "1d", 0, 0, 0.5], ["P", "2g", 0, 0.5, 0.8665]], "relaxed_in": "r²SCAN", "starting_structure": "a calculated one from the Alexandria database"}, "values": {"log_moment_slope_with_log_volume": 1.12, "hydrostatic_bulk_modulus_GPa": 115}, "ground_state": {"method": "r²SCAN", "program": "dft", "energy_above_hull_meV_per_atom": 39, "magnetic_order": "antiferromagnetic"}, "notes_on_the_results": {"notes": ["With 2% less and more volume (steps of 0.02 in ln V), and the shape and atoms relaxed, in the same magnetic order, the pressure changes by +2.40 and −2.19 GPa, which is a bulk modulus of 115 GPa. Each 1% of volume changes a by 0.34% and c by 0.31%.", "The integral of the spin density's size, which is 0.32 μB per atom, changes by −2.36% when squeezed and by +2.14% when stretched, so d ln m/d ln V is 1.12."]}, "run_times": {"this_property": ["r²SCAN relaxation in a fixed cell, 5 runs (20 atoms, 392 k-points, spin-polarised): from 42 s (1 step) to 2.3 min (5 steps) on 16 vCPUs (Intel Xeon), summing to 8.5 min."]}}